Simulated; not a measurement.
{"formula": "Mg4(CN2)N2", "space_group": "Pnma", "property": "surface energy and band edges", "of": {"face": "(0 0 1)", "termination": "Mg, with N at 0.44 Å beneath it as cut"}, "method": {"name": "r²SCAN on a slab, with HSE06 for the band edges that are marked so", "program": "dft", "known_error": "In our tests on ten faces, ionisation energies were on average 0.4 eV off in HSE06 and 0.8 in r²SCAN, and up to 1.1 and 1.7 too low (MgO), and seven faces' affinities 0.3 and 0.4 eV off on average, and up to 0.9 and 1.2; the surface energy is untested."}, "notes": ["The band edges are the crystal's own, and leave out the face's states in the gap.", "The cut breaks 18.6 Mg–N (2.11 to 2.49 Å) bonds per nm², for the two new faces together.", "The slab is bare and stoichiometric. A learned potential (PET-OMat) chose its cut and starting positions, from which r²SCAN relaxed it, with its middle held. A reconstruction may have been missed.", "The remaining notes are on the crystal's structure and ground state.", "The gap in r²SCAN is typically 20 to 30% too narrow, by our tests."], "caution": "Some of these results are doubtful; see the notes after them.", "values": {"surface_energy_J_per_m2": null, "ionisation_energy_eV": 3.47, "electron_affinity_eV": 0.93, "ionisation_energy_hse06_eV": 3.88, "electron_affinity_hse06_eV": 0.65, "gap_at_face_eV": 0.96, "filled_surface_states_above_valence_top_eV": 0.12, "empty_surface_states_below_conduction_bottom_eV": 1.46, "tensile_surface_stress_averaged_over_directions_N_per_m": -0.3, "outer_atoms_move_out_from_slab_middle_A": {"Mg": -0.12}}, "structure": {"cell": {"a": 10.144, "b": 3.172, "c": 12.455}, "sites": [["Mg", "4c", 0.1062, 0.25, 0.0495], ["Mg", "4c", 0.1451, 0.25, 0.6376], ["Mg", "4c", 0.3641, 0.25, 0.3405], ["Mg", "4c", 0.3834, 0.25, 0.7377], ["C", "4c", 0.1186, 0.25, 0.4255], ["N", "4c", 0.0181, 0.25, 0.3697], ["N", "4c", 0.0193, 0.25, 0.8871], ["N", "4c", 0.2216, 0.25, 0.4768], ["N", "4c", 0.2438, 0.25, 0.2022]], "relaxed_in": "r²SCAN", "starting_structure": "a calculated one from the Alexandria database", "slab": {"atoms": 72, "thickness_A": 24.9, "surface_cell": {"a": 3.17, "b": 10.14, "gamma": 90.0}}}, "ground_state": {"method": "r²SCAN", "program": "dft", "energy_above_hull_meV_per_atom": 77, "magnetic_order": "none"}, "notes_on_the_results": {"notes": ["Relaxed in a learned potential, the crystal would itself distort in this face's cell. That may have lowered the surface energy by up to 0.13 J/m², so it isn't given as a value. The slab's free planes may have distorted too, so its other values are less sure."]}, "run_times": {"this_property": ["The learned potential PET-OMat, first guess at the structure, which DFT may not use (36 atoms): 11 s on 4 vCPUs (AMD EPYC).", "The learned potential PET-OMat, screening and relaxations of candidate slabs, 4 runs: from 1.8 min (at most 128 atoms, 1 face) to 16 min (at most 200 atoms, 8 faces) on 16 vCPUs, summing to 31 min.", "r²SCAN relaxation in a fixed cell (36 atoms, 12 k-points, cell with vacuum, 6 steps): 12 s on 16 vCPUs (AMD EPYC).", "r²SCAN relaxation in a fixed cell (144 atoms, 4 k-points, cell with vacuum, 6 steps): 6 s on one H100 GPU.", "r²SCAN single point, 5 runs: from 14 s (36 atoms, 81 k-points) to 5.5 min (144 atoms, 4 k-points, cell with vacuum) on 4 vCPUs, summing to 8.9 min.", "r²SCAN relaxation in a fixed cell, 5 runs (cell with vacuum): from 32 s (72 atoms, 21 k-points, 6 steps) to 2.6 min (108 atoms, 24 k-points, 7 steps) on 16 vCPUs (AMD EPYC), summing to 7.4 min.", "r²SCAN single point, 6 runs (cell with vacuum): from 20 s (72 atoms, 7 k-points) to 2.2 min (108 atoms, 54 k-points) on 16 vCPUs (AMD EPYC), summing to 6.6 min.", "r²SCAN single point (36 atoms, 12 k-points, cell with vacuum): 28 s on 4 vCPUs (AMD EPYC).", "r²SCAN single point with band energies, 3 runs (cell with vacuum): from 64 s (72 atoms, 27 k-points, bands at 23 k-points) to 3.1 min (216 atoms, 4 k-points, bands at 12 k-points) on 16 vCPUs (AMD EPYC), summing to 6.8 min.", "r²SCAN single point with band energies (36 atoms, 24 k-points, bands at 1 k-point): 18 s on 4 vCPUs (AMD EPYC).", "HSE06 single point with band energies (36 atoms, 24 k-points, bands at 4 k-points): 35 s on 16 vCPUs (AMD EPYC).", "HSE06 single point, 3 runs (cell with vacuum): from 66 s (36 atoms, 12 k-points) to 3.4 min (72 atoms, 7 k-points) on 16 vCPUs (AMD EPYC), summing to 7.4 min.", "Together these used 17 vCPU-hours and 6 s of an H100.", "These runs were for 3 cuts of its faces together."]}}